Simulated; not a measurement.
{"formula": "NaCm(SeO4)2", "space_group": "P-1", "property": "band gap", "method": {"name": "HSE06, without phonons or spin–orbit coupling, but for the values that name the coupling", "program": "dft", "known_error": "We have no test on such magnets, and in our tests on four magnetic dioxides of actinides HSE06 missed the measured gap by 0.3 eV on average."}, "notes": ["That is with the moments along c, and is only an estimate, since a magnet's band edges may be other states in the two methods.", "Coordinates of k are in the reciprocal axes of the conventional cell.", "The remaining notes are on the crystal's structure and ground state.", "Nearly all the compounds of Cm from which the hull is built are copies of like elements' compounds, so a missing competing phase is likelier than usual.", "r²SCAN can choose the wrong magnetic order, or give one to a crystal that really has none."], "caution": "The crystal's structure or ground state is in some doubt; see the notes after the results.", "values": {"band_gap_eV": 5.5, "gap_type": "indirect", "valence_top_at": "zone-boundary point k = (0, 0.5, 0)", "conduction_bottom_at": "Γ", "least_direct_gap_eV": 5.57, "least_direct_gap_at": "Γ", "band_gap_with_spin_orbit_eV": 4.86}, "structure": {"cell": {"a": 6.58, "b": 7.08, "c": 7.319, "alpha": 80.62, "beta": 83.31, "gamma": 89.51}, "sites": [["Na", "2i", 0.0728, 0.1912, 0.221], ["Cm", "2i", 0.3546, 0.6937, 0.3025], ["Se", "2i", 0.134, 0.3133, 0.7164], ["Se", "2i", 0.4282, 0.7844, 0.789], ["O", "2i", 0.0071, 0.8547, 0.3407], ["O", "2i", 0.0342, 0.5156, 0.2641], ["O", "2i", 0.2562, 0.2415, 0.8966], ["O", "2i", 0.2748, 0.794, 0.9815], ["O", "2i", 0.2842, 0.7859, 0.6197], ["O", "2i", 0.3241, 0.3863, 0.5492], ["O", "2i", 0.4099, 0.0335, 0.2596], ["O", "2i", 0.4333, 0.4086, 0.1821]], "relaxed_in": "r²SCAN", "starting_structure": "a guess, made by putting other elements into another crystal's structure, with its cell estimated from like compounds, by learned potentials and a fit to DFT's volumes"}, "ground_state": {"method": "r²SCAN", "program": "dft", "energy_above_hull_meV_per_atom": 0, "band_gap_eV": 4.0, "band_gap_with_spin_orbit_eV": 3.36, "magnetic_order": "antiferromagnetic", "kind_of_order_is_decided_in_this_method": false}, "notes_on_the_results": {"notes": ["The gap with spin–orbit coupling is HSE06's, less the 0.64 eV that the coupling takes from the gap in r²SCAN on this structure.", "The remaining notes are on the crystal's structure and ground state.", "The magnetic order is undecided, since the lowest states are too close to rank with confidence.", "The gap depends on the order: in r²SCAN and on the same k-points, another state, with a net moment of 7.0 μB per formula unit, has a gap that is 0.15 eV narrower."]}, "run_times": {"this_property": ["HSE06 single point with band energies (24 atoms, 16 k-points, bands at 1 k-point, spin-polarised): 4.2 min on 16 vCPUs (AMD EPYC)."]}}